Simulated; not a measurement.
{"formula": "Mg2MoIr5B2", "space_group": "P4/mbm", "property": "plasma frequency and Fermi velocity", "method": {"name": "r²SCAN", "program": "The DFT code and BoltzTraP2 26.3.1", "known_error": "In our tests on 28 metals, its plasma frequencies missed the measured ones by 13% in the median and were mostly too high, most of all in the magnets Fe and FeSn, at 1.7 and 2.6 times the measured."}, "notes": ["BoltzTraP2 interpolated the bands from 220 irreducible k-points. The sums over the Fermi surface are at 300 K, without spin–orbit coupling. The plasma frequency is Drude's, unscreened. All electrons are taken to have one mean free path λ, which isn't calculated. Correlations that make electrons heavier are left out."], "structure": {"cell": {"a": 9.6, "c": 2.901}, "sites": [["Mg", "4g", 0.1778, 0.6778, 0], ["Mo", "2a", 0, 0, 0], ["Ir", "2c", 0, 0.5, 0.5], ["Ir", "8j", 0.0714, 0.2208, 0.5], ["B", "4g", 0.3786, 0.8786, 0]], "relaxed_in": "r²SCAN", "starting_structure": "a calculated one from the Alexandria database"}, "values": {"plasma_frequency_eV": 3.67, "rms_fermi_velocity_1e5_m_per_s": 5.71, "resistivity_times_mean_free_path_1e-16_ohm_m2": 21.7, "lowest_plasma_frequency_eV": 2.86, "highest_plasma_frequency_eV": 4.9, "resistivity_times_mean_free_path_along_best_axis_1e-16_ohm_m2": 11.4, "resistivity_times_mean_free_path_along_worst_axis_1e-16_ohm_m2": 39.6}, "ground_state": {"method": "r²SCAN", "program": "dft", "energy_above_hull_meV_per_atom": 39, "magnetic_order": "none"}, "notes_on_the_results": {"notes": ["The plasma frequency is 2.86 eV in the ab plane and 4.90 along c, with a root mean square of 3.67. On their own k-mesh, these sums have 0.21 states per eV and atom at the Fermi level.", "The resistivity times λ is 39.6 × 10⁻¹⁶ Ω m² in the ab plane and 11.4 along c, with a harmonic mean of 21.7."]}, "run_times": {"this_property": ["r²SCAN single point with band energies, 5 runs (20 atoms, 162 k-points): from 7 s (bands at 96 k-points) to 20 s (bands at 320 k-points) on 16 vCPUs, summing to 72 s.", "BoltzTraP2, band interpolation and Boltzmann transport, 3 runs (20 atoms, 11 bands): from 4 s (45 irreducible k-points) to 6 s (96 irreducible k-points) on 4 vCPUs (AMD EPYC), summing to 15 s.", "Together these used 20 vCPU-minutes."]}}